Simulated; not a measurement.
{"property": "migration barrier of a dopant or an impurity", "host": "Y2O3", "host_structure": "bixbyite", "guest": "Cl", "defect": "interstitial Cl", "charge": 1, "unpaired_electrons": 0, "choice_of_charge": "A rough first look in r²SCAN tried the charges +1 and −1. This one was taken as the lowest of those over part of the gap. It needn't be the stable one at a given Fermi level.", "definition": "The highest point of the lowest path that was found on which the guest can travel without end in at least one direction, counted from the defect's lowest form (a form is a relaxed local minimum), at a fixed charge and spin. As for diffusion in equilibrium, the path needn't pass through that form, though a guest that starts there has to get out of it first. The guest may take a host atom's site while that atom stays beside it (within 3.3 Å for the lowest form, unless the path has a lower one, and about 4.7 Å on the way, or 0.3 Å more in the larger cell). It leaves out the energy to form the defect, and any trapping at others.", "method": "Plane-wave PAW DFT in our DFT code, on the host's r²SCAN lattice, with the supercell fixed and all atoms free. Forms were relaxed from many starts and joined by climbing-image elastic bands, in r²SCAN at 420 eV, in 80 sites with one mean-value k-point. The search then went on from its low forms and hops in 320 sites with the Γ point. In all it took 244 relaxations and 161 bands in r²SCAN. r²SCAN's barrier is from single points on the deciding structures, at 520 eV with one mean-value k-point. HSE06's adds to each of those the change from r²SCAN to HSE06 in the 80-site cell, where both relaxed the forms and the bands. HSE06 had no search of its own. The barrier has no spin polarisation. Single points at 420 eV, with the searches' k-points, then tested the lowest form and the highest saddle against r²SCAN's triplet and, if that lay under 2.5 eV above, against a start with opposite spins. Warnings about magnetism can come from those. A charged cell has a uniform background, and no correction, which would nearly cancel in a barrier. There is no zero-point, thermal, spin–orbit or added dispersion term.", "known_errors": "Against measured barriers of interstitials, r²SCAN missed 13 in covalent semiconductors, mostly silicon, by 0.11 eV on average (at worst 0.75 too low); 5 of H, Li and He in TiO₂, SnO₂ and In₂O₃ by 0.42 eV on average (at worst 1.15 too low); and 10 loosely measured ones, most in nitrides, by 0.43 eV on average (at worst 1.15 too low). HSE06 did about as well. None was of a halogen or in HfO₂, ZrO₂ or Al₂O₃, and a measured barrier can include trapping or be along a harder direction. The search can miss a lower form or path. A second one, with other random starts and twice the effort, moved 3 of 97 barriers by over 0.1 eV. VASP, on the same structures, came within 0.02 eV of 18 r²SCAN barriers of closed-shell defects in hosts with a gap, on average, and 0.11 at worst.", "migration_barrier_eV": {"r2SCAN": 1.58, "HSE06": 1.68}, "r2SCAN_barrier_is_for_travel": "in all three dimensions", "directions": {"about": "These are r²SCAN's as relaxed, and those by extent count from form A. Directions and planes are in the conventional cell, and stand for their equivalents, which together may span more dimensions than one path does. All but the lowest had a lighter search, and so are upper bounds.", "r2SCAN_barriers_by_extent_of_travel_eV": {"in all three dimensions": 1.58}, "if_it_never_rests_on_a_host_site": {"r2SCAN_barrier_eV": 0.74, "from_a_form_whose_r2SCAN_energy_is_eV": 0.84, "which_is": "Cl between the sites. Nearest to the guest are 1 O at 1.78 Å and 1 O at 2.12 Å."}}, "path": {"about": "Structures and energies here are r²SCAN's as relaxed, before the final single points, and energies count from form A. A letter stands for all of a form's copies by symmetry, and a hop may be taken either way. Up to five of the lowest forms are listed, with those on the path. Other atoms than those named may lie well off their sites.", "forms": {"A": {"r2SCAN_energy_eV": 0.0, "is": "Cl 0.3 Å from a site of O, with a displaced O atom 2.9 Å from it. Nearest to the guest are 4 Y at 2.56 to 2.77 Å and 6 O at 2.83 to 3.16 Å."}, "B": {"r2SCAN_energy_eV": 0.0, "is": "Cl 0.4 Å from a site of O, with a displaced O atom 2.8 Å from it. Nearest to the guest are 4 Y at 2.54 to 2.81 Å, 2 O at 2.81 to 2.86 Å and 2 O at 3.09 to 3.12 Å."}, "C": {"r2SCAN_energy_eV": 0.04, "is": "Cl 0.3 Å from a site of O, with a displaced O atom 3.2 Å from it. Nearest to the guest are 4 Y at 2.55 to 2.77 Å and 5 O at 2.89 to 3.16 Å."}, "D": {"r2SCAN_energy_eV": 0.07, "is": "Cl 0.4 Å from a site of O, with a displaced O atom 3.0 Å from it. Nearest to the guest are 4 Y at 2.53 to 2.79 Å and 5 O at 2.85 to 3.11 Å."}, "E": {"r2SCAN_energy_eV": 0.08, "is": "Cl on a site of O, with a displaced O atom 2.9 Å from it. Nearest to the guest are 4 Y at 2.55 to 2.78 Å, 3 O at 2.92 to 2.94 Å and 3 O at 3.14 to 3.18 Å."}, "F": {"r2SCAN_energy_eV": 0.25, "is": "Cl 0.5 Å from a site of O, with a displaced O atom 2.7 Å from it. Nearest to the guest are 4 Y at 2.53 to 2.80 Å and 6 O at 2.72 to 3.13 Å."}, "G": {"r2SCAN_energy_eV": 0.3, "is": "Cl 0.3 Å from a site of O, with a displaced O atom 3.1 Å from it. Nearest to the guest are 4 Y at 2.54 to 2.76 Å and 6 O at 2.90 to 3.16 Å."}, "H": {"r2SCAN_energy_eV": 0.48, "is": "Cl 0.4 Å from a site of O, with a displaced O atom 2.9 Å from it. Nearest to the guest are 4 Y at 2.54 to 2.79 Å and 6 O at 2.87 to 3.18 Å."}, "I": {"r2SCAN_energy_eV": 0.84, "is": "Cl between the sites. Nearest to the guest are 1 O at 1.78 Å and 1 O at 2.12 Å."}, "J": {"r2SCAN_energy_eV": 0.86, "is": "Cl between the sites. Nearest to the guest are 2 O at 1.84 to 1.87 Å."}, "K": {"r2SCAN_energy_eV": 0.9, "is": "Cl between the sites. Nearest to the guest are 1 O at 1.71 Å."}}, "hops": [{"hop": 1, "between": ["G", "A"], "largest_moves": "O by 2.0 Å", "r2SCAN_energies_along_it_eV": [0.3, 1.27, 0.28, 0.12, 0.07, 0.0]}, {"hop": 2, "between": ["H", "G"], "largest_moves": "O by 1.6 Å", "r2SCAN_energies_along_it_eV": [0.48, 0.49, 0.44, 0.35, 0.3]}, {"hop": 3, "between": ["H", "F"], "largest_moves": "O by 1.5 Å", "r2SCAN_energies_along_it_eV": [0.48, 1.06, 0.45, 0.36, 0.25]}, {"hop": 4, "between": ["K", "F"], "largest_moves": "O by 1.8 Å and Cl by 0.8 Å", "r2SCAN_energies_along_it_eV": [0.9, 1.1, 1.47, 0.73, 0.34, 0.25]}, {"hop": 5, "between": ["K", "I"], "largest_moves": "Cl by 1.2 Å", "r2SCAN_energies_along_it_eV": [0.9, 1.19, 1.44, 1.08, 0.86, 0.84]}, {"hop": 6, "between": ["J", "I"], "largest_moves": "Cl by 1.1 Å", "r2SCAN_energies_along_it_eV": [0.86, 0.99, 1.58, 1.03, 0.84], "is_the_highest": true}, {"hop": 7, "between": ["I", "I"], "largest_moves": "Cl by 1.9 Å", "r2SCAN_energies_along_it_eV": [0.84, 0.93, 1.16, 0.92, 0.85, 0.86, 0.84]}], "a_sequence_of_hops_that_repeats": [1, 2, 3, 4, 5, 6, 6, 7, 5, 4, 3, 2, 1], "at_the_highest_saddle": "Nearest to the guest are 1 O at 1.68 Å."}, "r2SCAN_as_relaxed_by_sites_in_the_supercell_eV": {"80": 1.55, "320": 1.58, "80, for the larger cell's form and saddle": 1.55}, "structures": {"about": "The cells are the host's r²SCAN ones. The atoms are those within 4.5 Å of the guest, in Å from it, as r²SCAN relaxed them. The saddle needn't lie beside the lowest form.", "space_group": "Ia-3 (206)", "conventional_cell_ang": [[10.609, 0.0, 0.0], [0.0, 10.609, 0.0], [0.0, 0.0, 10.609]], "supercell_ang": [[-10.609, 10.609, 10.609], [10.609, -10.609, 10.609], [10.609, 10.609, -10.609]], "lowest_form": ["Cl 0.00 0.00 0.00", "Y -1.03 0.90 -2.17", "Y -0.67 -2.04 1.49", "Y 1.96 0.86 1.51", "Y 1.80 -1.55 -1.43", "O -1.65 2.27 -0.39", "O -2.57 1.14 -0.57", "O 0.69 -0.59 2.80", "O 0.37 -0.68 -3.00", "O 0.66 -3.04 -0.15", "O 3.08 -0.68 0.25", "O -2.22 -0.70 2.39", "O 0.44 2.33 2.38", "O 2.77 2.19 -0.14", "O 0.72 2.24 -2.63", "O -2.21 -3.01 0.27", "Y -0.90 0.82 3.59", "O -2.61 -0.61 -2.71", "Y -3.67 0.79 1.37", "Y -1.17 3.60 1.37", "O 3.24 -0.24 -2.65", "O -2.48 2.22 2.69", "Y -3.57 -2.15 -1.37", "Y 1.72 3.81 -1.36", "O 0.27 -3.53 2.73"], "highest_saddle": ["Cl 0.00 0.00 0.00", "O 0.49 -1.51 -0.56", "O -1.86 1.34 -0.61", "Y -0.71 0.21 -2.42", "Y 2.36 0.10 1.08", "O 0.77 1.67 1.96", "O 1.05 -1.32 2.34", "Y -0.32 -2.79 1.04", "O -1.87 -1.43 1.92", "Y -0.93 2.85 0.86", "Y -0.55 0.11 3.16", "Y -3.25 0.13 0.85", "O 3.11 1.46 -0.57", "O -2.14 1.49 2.31", "O 1.01 1.51 -3.00", "Y 2.16 -2.29 -1.87", "O 3.45 -1.40 -0.20", "O 0.69 -1.36 -3.40", "O -2.24 -1.26 -3.02", "O 0.69 3.94 -0.20", "O 1.06 -3.89 -0.62", "Y 2.06 3.09 -1.78", "O -1.86 -3.76 -0.17", "O -1.91 1.65 -3.51", "O -4.25 -1.26 -0.64"]}, "warnings_in_any_run_including_those_set_aside": {"cutoff_below_recommended": "The cutoff of 420 eV is below the recommended 500 eV.", "changed_orbitals": "An atom's p, d or f electrons moved to other orbitals or atoms between two SCF runs.", "neb_end_point": "The first end point is at least 0.035 eV higher than another geometry on the same side of the energy maximum, so the barrier from this end point is underestimated.", "lost_moment": "An atom or the cell lost its initial magnetic moment."}, "run_times": ["a first look at one charge, with several r²SCAN relaxations side by side, in our DFT code (81 atoms): 234 s on 16 vCPUs (AMD EPYC).", "a stretch of the search, which is many r²SCAN relaxations and elastic bands, in our DFT code, 7 runs (81 to 321 atoms): 5,469 to 6,445 s each on 16 vCPUs (AMD EPYC).", "r²SCAN single point, in our DFT code, 2 runs (81 atoms): 17 to 22 s each on 16 vCPUs (AMD EPYC).", "r²SCAN single point, at the higher cutoff and on the finer mesh, in our DFT code, 6 runs (321 atoms): 157 to 221 s each on 16 vCPUs (AMD EPYC).", "relaxations in r²SCAN and then in HSE06, in our DFT code, 3 runs (81 atoms): 80 to 100 s each on 16 vCPUs (AMD EPYC).", "elastic bands in r²SCAN and then in HSE06, with their ends' relaxations, in our DFT code, 3 runs (81 atoms): 305 to 542 s each on 16 vCPUs (AMD EPYC).", "HSE06 single point, in our DFT code (81 atoms): 58 s on 16 vCPUs (AMD EPYC).", "r²SCAN single points that test a closed shell against spin-polarised states, in our DFT code, 2 runs (81 to 321 atoms): 45 to 506 s each on 16 vCPUs (AMD EPYC).", "r²SCAN and HSE06 single points that test a closed shell against spin-polarised states, in our DFT code (81 atoms): 212 s on 16 vCPUs (AMD EPYC)."]}